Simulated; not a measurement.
{"formula": "SrSc4Zn5", "space_group": "P4/mmm", "property": "orbital make-up of the electronic states", "method": {"name": "r²SCAN, with Löwdin's projections of the states", "program": "our DFT code", "known_error": "In our tests on 61 crystals, our DFT code and VASP agreed within 0.05 eV on a centre and 1 point on a share nine times in ten, but another choice of orbitals often changes a share by 10 to 60% of itself, and typically moves a centre by 0.1 eV, or by 0.3 for an early metal's d and 0.7 for a metal's p."}, "notes": ["Our DFT code projects the states on free atoms' orbitals, made orthogonal by Löwdin's method, and our own script averages over energy, so counts and shares are approximate.", "A shell's centre is the mean energy of the middle 80% of its filled states, over all its element's atoms, and its marks are the means around their 10% and 90% points. Its count includes its share of the bonds, so a formally empty shell has one too.", "In our tests against measurement (in arXiv:1505.05245 and arXiv:2007.11150), r²SCAN put the d states of Zn and Cd 1.6 to 3.2 eV too high.", "Energies are from the Fermi level, and states are counted down to −17 eV. A shell may have gaps between its marks, so its centre is a mean and needn't be a level. Weight in a distant band can pull a mark far out, and the centre too.", "Densities of states are of both spins, and are converged to about 5%, except beside narrow peaks and in dips. Those at the Fermi level are averaged over about 0.1 eV, so beside a steep edge they take in its tail.", "The rest of the states lies in shells that aren't named, such as most elements' outer s, or in no orbital, as between the atoms. Most metals' empty p shells aren't projected on, so their neighbours' counts and shares take in part of that weight.", "The empty d shell of Sr is projected on for the shares, and not for the counts.", "The d shells of Sr and Sc are wide enough to take in part of the neighbours' states, so their weight in the filled states and at the Fermi level can be too high."], "structure": {"cell": {"a": 3.422, "c": 17.175}, "sites": [["Sr", "1a", 0, 0, 0], ["Sc", "2g", 0, 0, 0.2164], ["Sc", "2g", 0, 0, 0.4059], ["Zn", "1d", 0.5, 0.5, 0.5], ["Zn", "2h", 0.5, 0.5, 0.1315], ["Zn", "2h", 0.5, 0.5, 0.3102]], "relaxed_in": "r²SCAN", "starting_structure": "a guess, made by putting other elements into a structure that a learned potential had relaxed, and scaling its cell"}, "values": {"filled_shells": {"Sc 3d": {"electrons_per_atom": 2.2, "centre_eV": -1.52, "lower_mark_eV": -4.6, "upper_mark_eV": -0.2}, "Zn 3d": {"electrons_per_atom": 9.9, "centre_eV": -7.22, "lower_mark_eV": -7.4, "upper_mark_eV": -7.0}}, "states_at_the_fermi_level_per_eV_per_atom": 0.69, "mean_states_per_eV_per_atom_in_ranges_from_the_fermi_level": {"−1.5 to 0 eV": 0.69, "−0.3 to 0 eV": 0.66, "0 to 0.3 eV": 0.76, "0 to 1.5 eV": 0.77}, "shares_at_the_fermi_level_percent": {"Sc 3d": 67, "Sr 4d": 8, "Zn 3d": 1, "the rest": 23}, "states_at_the_fermi_level_per_eV_per_atom_of_its_element": {"Sr 4d": 0.58, "Sc 3d": 1.16, "Zn 3d": 0.016}}, "ground_state": {"method": "r²SCAN", "program": "our DFT code", "energy_above_hull_meV_per_atom": 43, "magnetic_order": "none"}, "notes_on_the_results": {"notes": ["Within 1.5 eV of the Fermi level the density of states, per eV and atom and averaged over about 0.1 eV, is highest (1.21) at +1.30 eV. Within 1.5 eV of the Fermi level it is lowest (0.45) at +0.75 eV."]}, "run_times": {"this_property": ["Our DFT code, r²SCAN single point with density of states, 2 runs (10 atoms, 300 k-points, 1,444-point k-mesh for the density of states): 15 to 22 s each on 16 vCPUs (AMD EPYC).", "Of these, the runs added for the analysis of the shells (methods run: r²SCAN) used 4.0 vCPU-minutes.", "Of these, the runs added for the analysis of the Fermi level (methods run: r²SCAN) used 5.9 vCPU-minutes.", "A calculation may also rest on runs that weren't added for it."]}}